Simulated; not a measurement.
{"formula": "Hf5N4", "space_group": "I4/m", "property": "orbital make-up of the electronic states", "method": {"name": "r²SCAN, with Löwdin's projections of the states", "program": "our DFT code", "known_error": "In our tests on 61 crystals, our DFT code and VASP agreed within 0.05 eV on a centre and 1 point on a share nine times in ten, but another choice of orbitals often changes a share by 10 to 60% of itself, and typically moves a centre by 0.1 eV, or by 0.3 for an early metal's d and 0.7 for a metal's p."}, "notes": ["Our DFT code projects the states on free atoms' orbitals, made orthogonal by Löwdin's method, and our own script averages over energy, so counts and shares are approximate.", "A shell's centre is the mean energy of the middle 80% of its filled states, over all its element's atoms, and its marks are the means around their 10% and 90% points. Its count includes its share of the bonds, so a formally empty shell has one too.", "What a shell has below the lowest energy that is counted, as in the 2s bands of N, O and F, is left out, so its count can be short.", "Energies are from the Fermi level, and states are counted down to −12 eV. A shell may have gaps between its marks, so its centre is a mean and needn't be a level. Weight in a distant band can pull a mark far out, and the centre too.", "Densities of states are of both spins, and are converged to about 5%, except beside narrow peaks and in dips. Those at the Fermi level are averaged over about 0.1 eV, so beside a steep edge they take in its tail.", "The rest of the states lies in shells that aren't named, such as most elements' outer s, or in no orbital, as between the atoms. Most metals' empty p shells aren't projected on, so their neighbours' counts and shares take in part of that weight.", "These states are calculated without spin–orbit coupling, which would split Hf 5d."], "structure": {"cell": {"a": 7.107, "c": 4.579}, "sites": [["Hf", "2a", 0, 0, 0], ["Hf", "8h", 0.1955, 0.3958, 0], ["N", "8h", 0.0991, 0.6968, 0]], "relaxed_in": "r²SCAN", "starting_structure": "a calculated one from the Alexandria database"}, "values": {"filled_shells": {"Hf 5d": {"electrons_per_atom": 2.6, "centre_eV": -3.62, "lower_mark_eV": -7.0, "upper_mark_eV": -0.4}, "N 2p": {"electrons_per_atom": 4.1, "centre_eV": -5.64, "lower_mark_eV": -7.3, "upper_mark_eV": -4.0}}, "states_at_the_fermi_level_per_eV_per_atom": 0.44, "mean_states_per_eV_per_atom_in_ranges_from_the_fermi_level": {"−1.5 to 0 eV": 0.33, "−0.3 to 0 eV": 0.42, "0 to 0.3 eV": 0.35, "0 to 1.5 eV": 0.32}, "shares_at_the_fermi_level_percent": {"Hf 5d": 80, "N 2p": 12, "the rest": 8}, "states_at_the_fermi_level_per_eV_per_atom_of_its_element": {"Hf 5d": 0.63, "N 2p": 0.12}}, "ground_state": {"method": "r²SCAN", "program": "our DFT code", "energy_above_hull_meV_per_atom": 43, "magnetic_order": "none"}, "notes_on_the_results": {"notes": ["Within 1.5 eV of the Fermi level the density of states, per eV and atom and averaged over about 0.1 eV, is highest (0.45) at the upper end of that range. Within 1.5 eV of the Fermi level it is lowest (0.22) at −0.95 eV."]}, "run_times": {"this_property": ["Our DFT code, r²SCAN single point with density of states (9 atoms, 9×9×9 k-mesh, 17×17×17 k-mesh for the density of states, spin-polarised): 93 s on 16 vCPUs (AMD EPYC)."]}}